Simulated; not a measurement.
{"material": "amorphous B₅₂Si₃₅Ca₁₃ oxide", "family": "silicate glasses and oxynitrides", "design": {"base": "B", "second": "Ca", "second_percent": 13, "third": "Si", "third_percent": 35, "fourth": null, "fourth_percent": 0, "nitrogen": 0}, "nominal_atomic_percent": {"B": 19.92, "Ca": 4.98, "O": 61.69, "Si": 13.41}, "method": "One cell of this glass, which learned potentials quenched from the melt and DFT then relaxed. One cell's values scatter about the glass's. Springs kept the hot anions from pairing. So fast a quench leaves more disorder than a real glass has, and the composition may really crystallise or unmix. VASP then calculated the cells in r²SCAN+rVV10 at one k-point, without spin. A cell counts as relaxed if no force is over 0.15 eV/Å. A learned potential proposes how the ions follow a strain or a field, and directions in which it slides are pinned. That can leave one cell's modulus a fifth too high. The moduli are Voigt's averages, an upper bound. Neighbours are counted within 1.32 times the cation's usual distance to its three nearest anions, and their means are over the cations. The mean bond length averages each kind of bond's median. The formation energy is from the elements' crystals and molecules, whose runs had their own cutoff and k-meshes, with no correction. The electrons' responses are plain r²SCAN's. The spectrum is of independent electrons on a finer mesh, with the empty bands raised by HSE06's shift. Tauc's line is fitted where α is 30,000 to 200,000 per cm, and no gap is given where it ends well below the cells' lowest transitions. The index is at 633 nm, from ε∞ in a finite field, with that spectrum's dispersion.", "check_against_measurements": {"summary": "Against measurements on dense films and bulk glasses of oxides and oxynitrides, this method's mean error, and its root-mean-square error in a change, were: density 1% low and 5% (45 cases); Young's modulus 18% low and 21% (29 cases); index 1% high and 3% (34 cases); dielectric constant κ 3% low and 37% (76 cases); Tauc gap 13% low and 23% (31 cases, and 1 with no value). Over amorphous materials of all sorts, they were 1% high and 2% for 50 bond lengths, and 1% high and 13% for 53 coordination numbers. No formation energy or thermal conductivity was compared.", "properties": {"density": {"bar": "met", "least_change_taken_as_resolved": "12%"}, "Young's modulus": {"bar": "missed, with an error in a change of 21% (23% among films), against a bar of 11% and 64% for predicting no change", "least_change_taken_as_resolved": "26%"}, "refractive index": {"bar": "missed, with an error in a change of 4.1% among films, against a bar of 3.5% and 19% for predicting no change", "least_change_taken_as_resolved": "7%"}, "dielectric constant κ": {"bar": "missed, with an error in a change of 37% (45% among films), against a bar of 15% and 90% for predicting no change", "least_change_taken_as_resolved": "57%"}, "Tauc gap": {"bar": "missed, with an error in a change of 23%, against a bar of 9% and 39% for predicting no change", "least_change_taken_as_resolved": "26%"}, "mean bond length": {"bar": "missed, with an error in a change of 2.7% among films, against a bar of 2% and 22% for predicting no change", "least_change_taken_as_resolved": "4%"}, "mean coordination number": {"bar": "missed, with an error in a change of 13% (15% among films), against a bar of 10% and 69% for predicting no change", "least_change_taken_as_resolved": "17%"}}}, "atoms_in_the_cell": {"B": 20, "Ca": 5, "O": 61, "Si": 13}, "density_g_per_cm3": 2.118, "youngs_modulus_gpa": 43.504, "mean_coordination": 3.789, "mean_bond_length_angstrom": 1.668, "formation_energy_ev_per_atom": -2.801, "static_dielectric_constant": 4.317, "refractive_index": 1.489, "tauc_gap_ev": 7.386, "bulk_modulus_gpa": 28.783, "shear_modulus_gpa": 17.428, "electronic_dielectric_constant": 2.192, "hse06_gap_between_levels_at_gamma_ev": 6.39, "failures": [], "structure_from_the_learned_potential": {"cubic_cell_side_angstrom": 11.105, "positions_angstrom": {"B": [[8.749, 7.09, 8.082], [5.795, 4.451, 3.738], [6.964, 2.788, 7.942], [7.25, 5.539, 0.613], [9.426, 6.487, 1.305], [10.439, 0.469, 3.516], [10.058, 10.333, 10.535], [4.095, 3.437, 2.064], [2.005, 1.88, 10.816], [9.216, 7.949, 10.35], [2.111, 6.735, 10.032], [6.044, 3.291, 5.813], [4.058, 0.419, 5.039], [3.49, 4.01, 6.09], [6.096, 1.363, 0.817], [7.316, 10.008, 6.265], [4.132, 4.117, 0.254], [5.374, 11.087, 2.942], [10.607, 2.72, 3.545], [3.536, 10.16, 1.634]], "Ca": [[2.199, 6.498, 1.74], [7.544, 10.914, 9.381], [8.834, 2.643, 10.597], [4.761, 7.906, 10.989], [7.186, 1.939, 3.22]], "O": [[1.36, 5.7, 10.611], [2.176, 10.198, 1.741], [7.58, 7.563, 7.537], [10.442, 3.989, 10.326], [5.197, 0.611, 4.291], [8.449, 5.521, 1.255], [2.354, 6.772, 8.677], [5.728, 0.832, 10.646], [1.058, 4.517, 8.298], [8.673, 10.14, 6.351], [5.047, 8.49, 7.47], [6.847, 2.507, 6.581], [1.356, 5.425, 3.453], [0.158, 10.037, 0.024], [7.265, 1.998, 0.977], [9.683, 1.671, 3.43], [10.175, 6.134, 4.757], [2.462, 3.546, 5.344], [4.453, 2.883, 0.723], [4.234, 7.496, 2.098], [10.464, 6.346, 2.152], [2.988, 1.1, 10.262], [7.078, 4.764, 10.603], [4.086, 10.109, 0.33], [6.191, 6.269, 1.08], [6.542, 10.572, 7.257], [6.303, 3.988, 8.273], [10.909, 11.021, 2.391], [1.877, 3.149, 10.384], [6.802, 10.58, 2.969], [9.372, 7.64, 0.558], [5.693, 6.469, 9.046], [8.876, 9.166, 3.901], [5.337, 3.573, 2.841], [1.147, 1.34, 0.639], [3.083, 2.802, 2.78], [6.634, 3.868, 4.705], [4.708, 3.38, 5.994], [10.55, 10.968, 4.73], [3.661, 4.761, 1.382], [10.161, 3.968, 3.351], [5.612, 5.781, 3.724], [6.685, 9.344, 5.261], [5.378, 0.994, 1.937], [4.072, 10.711, 6.167], [0.758, 2.287, 3.844], [10.726, 8.527, 5.748], [4.419, 4.645, 10.142], [9.763, 6.664, 7.312], [8.87, 6.983, 9.452], [6.756, 7.934, 2.976], [3.313, 5.032, 6.964], [1.103, 6.43, 6.416], [9.388, 9.242, 9.913], [9.467, 0.409, 10.446], [2.625, 7.627, 10.862], [4.433, 10.694, 8.792], [6.455, 8.851, 9.671], [4.323, 10.143, 2.724], [7.637, 2.033, 8.778], [2.869, 1.031, 4.756]], "Si": [[6.236, 7.875, 8.426], [4.933, 10.11, 7.369], [5.609, 6.884, 2.533], [0.801, 4.304, 9.909], [2.35, 2.45, 4.146], [0.856, 10.936, 1.171], [7.261, 9.238, 3.732], [9.74, 9.656, 5.19], [1.934, 5.665, 7.571], [10.904, 5.442, 3.469], [10.73, 6.921, 6.042], [5.872, 4.921, 9.485], [4.274, 0.168, 10.291]]}}, "structure_relaxed_by_dft": {"cubic_cell_side_angstrom": 11.129, "positions_angstrom": {"B": [[8.759, 7.109, 8.088], [5.82, 4.444, 3.728], [6.952, 2.784, 7.963], [7.26, 5.562, 0.606], [9.46, 6.49, 1.297], [10.468, 0.46, 3.517], [10.057, 10.37, 10.57], [4.102, 3.436, 2.07], [2.023, 1.888, 10.847], [9.238, 7.972, 10.367], [2.122, 6.744, 10.073], [6.063, 3.307, 5.806], [4.084, 0.438, 5.05], [3.49, 4.028, 6.098], [6.113, 1.381, 0.819], [7.339, 10.023, 6.277], [4.134, 4.127, 0.265], [5.388, 11.118, 2.953], [10.634, 2.714, 3.552], [3.542, 10.187, 1.643]], "Ca": [[2.215, 6.511, 1.766], [7.553, 10.941, 9.413], [8.846, 2.654, 10.616], [4.775, 7.937, 11.02], [7.213, 1.918, 3.219]], "O": [[1.367, 5.708, 10.655], [2.181, 10.216, 1.731], [7.58, 7.585, 7.557], [10.464, 4.002, 10.371], [5.228, 0.633, 4.302], [8.462, 5.542, 1.24], [2.357, 6.774, 8.714], [5.743, 0.838, 10.675], [1.055, 4.529, 8.342], [8.698, 10.156, 6.358], [5.048, 8.517, 7.485], [6.839, 2.514, 6.597], [1.37, 5.415, 3.462], [0.148, 10.073, 0.016], [7.275, 2.033, 0.98], [9.707, 1.663, 3.435], [10.212, 6.137, 4.757], [2.467, 3.538, 5.356], [4.451, 2.883, 0.719], [4.25, 7.532, 2.109], [10.493, 6.334, 2.15], [3.009, 1.115, 10.282], [7.072, 4.794, 10.614], [4.105, 10.138, 0.337], [6.206, 6.297, 1.084], [6.566, 10.582, 7.28], [6.275, 3.977, 8.299], [10.941, 11.046, 2.388], [1.888, 3.164, 10.426], [6.816, 10.591, 2.969], [9.421, 7.642, 0.546], [5.693, 6.479, 9.049], [8.895, 9.185, 3.908], [5.346, 3.557, 2.844], [1.179, 1.338, 0.651], [3.082, 2.805, 2.781], [6.673, 3.858, 4.688], [4.733, 3.463, 5.962], [10.579, 10.978, 4.729], [3.677, 4.775, 1.398], [10.193, 3.965, 3.356], [5.627, 5.775, 3.708], [6.702, 9.363, 5.271], [5.405, 0.996, 1.939], [4.106, 10.764, 6.188], [0.761, 2.275, 3.85], [10.744, 8.531, 5.753], [4.415, 4.665, 10.176], [9.752, 6.669, 7.298], [8.904, 7.014, 9.457], [6.78, 7.941, 2.993], [3.299, 5.041, 6.982], [1.091, 6.437, 6.451], [9.378, 9.278, 9.951], [9.463, 0.426, 10.501], [2.643, 7.638, 10.902], [4.453, 10.716, 8.819], [6.459, 8.862, 9.692], [4.321, 10.187, 2.742], [7.633, 2.032, 8.802], [2.891, 1.035, 4.753]], "Si": [[6.232, 7.892, 8.441], [4.95, 10.141, 7.389], [5.624, 6.905, 2.543], [0.804, 4.312, 9.956], [2.352, 2.453, 4.15], [0.86, 10.958, 1.167], [7.279, 9.253, 3.742], [9.768, 9.67, 5.198], [1.929, 5.675, 7.602], [10.938, 5.439, 3.47], [10.745, 6.927, 6.051], [5.859, 4.933, 9.498], [4.289, 0.173, 10.317]]}}, "run_times": ["melt and quench on the learned potential PET-MAD-S 1.6 (with VASP's single points, to correct its pressure), 6 runs (99 to 102 atoms): 4,063 to 9,355 s each on 4 vCPUs (AMD EPYC, Intel Xeon).", "r²SCAN+rVV10 relaxation in VASP, 6 runs (99 to 102 atoms): 268 to 729 s each on 16 vCPUs (AMD EPYC, Intel Xeon).", "r²SCAN response to a field in VASP, 4 runs (99 to 102 atoms): 956 to 4,206 s each on 16 vCPUs (AMD EPYC, Intel Xeon).", "r²SCAN response to a field in VASP (again, by damped steps, as the Born charges had missed their sum rule), 3 runs (99 to 102 atoms): 1,601 to 2,351 s each on 16 vCPUs (AMD EPYC).", "r²SCAN+rVV10 force constants in VASP, 4 runs (99 to 102 atoms): 480 to 753 s each on 16 vCPUs (AMD EPYC, Intel Xeon).", "r²SCAN+rVV10 elastic constants in VASP, 6 runs (99 to 102 atoms): 873 to 1,437 s each on 16 vCPUs (AMD EPYC, Intel Xeon).", "HSE06 levels in VASP, 4 runs (99 to 102 atoms): 117 to 171 s each on 16 vCPUs (AMD EPYC, Intel Xeon).", "r²SCAN optical spectrum in VASP, 4 runs (99 to 102 atoms): 412 to 779 s each on 16 vCPUs (AMD EPYC)."]}